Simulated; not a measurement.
{"formula": "ZnBeTe2", "space_group": "Cm", "property": "piezoelectric response", "method": {"name": "r²SCAN+rVV10, from the Berry phases and stresses of strained cells, the Born charges and the vibrations at Γ, at 0 K, with the response to a field in r²SCAN", "program": "dft", "known_error": "In our tests of r²SCAN on three crystals like wurtzite, d₃₃ was 2 to 20% from the measured one, and a soft crystal's coefficients, or those whose electrons' and atoms' parts largely cancel, can be much further off."}, "notes": ["The coefficients are the independent ones of one domain, in Voigt's notation, with x along a and y in the plane of a and b. e is for a held strain, and d for a free crystal. Both change sign in the inverted crystal.", "The values leave out spin–orbit coupling.", "The remaining notes are on the crystal's structure and ground state.", "The gap in r²SCAN+rVV10 is typically 20 to 30% too narrow, by our tests.", "With spin–orbit coupling a gap in r²SCAN+rVV10 is usually too narrow, so it needn't be nearer the real one than the gap without."], "caution": "Some of these results are doubtful; see the notes after them.", "structure": {"cell": {"a": 15.374, "b": 4.125, "c": 7.168, "beta": 117.48}, "sites": [["Zn", "2a", 0, 0, 0], ["Zn", "2a", 0.2434, 0, 0.9112], ["Be", "2a", 0.4943, 0, 0.4907], ["Be", "2a", 0.7498, 0, 0.418], ["Te", "2a", 0.0524, 0, 0.7021], ["Te", "2a", 0.3114, 0, 0.3216], ["Te", "2a", 0.568, 0, 0.2485], ["Te", "2a", 0.8093, 0, 0.7967]], "relaxed_in": "r²SCAN+rVV10", "starting_structure": "a calculated one from the Alexandria database"}, "values": {"largest_longitudinal_e_C_per_m2": 0.2, "largest_longitudinal_d_pC_per_N": 2.0, "largest_shear_d_pC_per_N": 2.6, "size_of_hydrostatic_d_pC_per_N": 0.7, "largest_longitudinal_g_mV_m_per_N": 23.7, "largest_thickness_coupling_k2_percent": 0.4, "largest_shear_thickness_coupling_k2_percent": 0.3, "largest_clamped_film_e31f_C_per_m2": 0.1, "largest_harvesting_figure_GPa": 0.13, "e_C_per_m2": {"e11": 0.12, "e12": -0.03, "e13": 0.03, "e15": 0.11, "e24": 0.0, "e26": -0.04, "e31": 0.07, "e32": -0.03, "e33": 0.0, "e35": 0.02}, "d_pC_per_N": {"d11": 1.0, "d12": -0.5, "d13": 0.2, "d15": 2.6, "d24": -0.1, "d26": -1.6, "d31": 0.8, "d32": -0.4, "d33": -0.2, "d35": 0.3}, "elastic_constants_GPa": {"C11": 104, "C12": 28.3, "C13": 37.7, "C22": 101, "C23": 35.7, "C33": 96.9, "C44": 30.7, "C55": 37.3, "C66": 27.2, "C15": 11.8, "C25": -4.7, "C35": -3.5, "C46": -2.6}}, "ground_state": {"method": "r²SCAN+rVV10", "program": "dft", "energy_above_hull_meV_per_atom": 27, "magnetic_order": "none"}, "notes_on_the_results": {"notes": ["The longitudinal e is largest in size along (x, y, z) = (0.88, 0.00, 0.47), at +0.20 C/m². Of that, +0.73 comes from the electrons with the atoms held, and −0.53 from the atoms' shifts.", "A plate's most nearly longitudinal thickness vibration has a coupling k² of up to 0.4%, with the plate's normal along (x, y, z) = (0.89, 0.00, 0.45). Along it, the static permittivity with the cell held is 9.4, and the stiffness against stretching is 121 GPa. A shear thickness vibration's k² is up to 0.3%, with the normal along (x, y, z) = (−0.96, 0.25, 0.13). Its motion is along (x, y, z) = (0.06, 0.35, 0.94), with an e of 0.10 C/m² in size and a stiffness at zero field of 40.3 GPa. The static permittivity along that normal is 9.3.", "In a film that its substrate holds in the plane, the transverse coefficient e₃₁,f, which is the charge on its faces for a stretch in the plane, is up to 0.10 C/m² in size, with the film's normal along (x, y, z) = (−0.66, −0.66, 0.37). With that normal, e₃₁,f is −0.10 C/m² for a stretch along (x, y, z) = (0.69, −0.32, 0.65), against −0.01 for one across that. Of the −0.10, −0.59 comes from the electrons with the atoms held, and +0.49 from the atoms' shifts. The harvesting figure e₃₁,f²/ε is up to 0.13 GPa, with the normal along (x, y, z) = (−0.65, −0.65, 0.38), where the film's relative permittivity is 9.0.", "In size, the largest longitudinal d is 2.0 pC/N, along (x, y, z) = (0.87, 0.00, 0.48). The largest voltage coefficient g of a plate with electrodes on its faces, which is d over the free crystal's permittivity, both along its normal, is 23.7 mV m/N, along (x, y, z) = (0.87, 0.00, 0.48). The largest shear coefficient of any cut is 2.6 pC/N in size, with the field along (x, y, z) = (0.96, 0.28, 0.00), and the shear in a plane that contains the field. The hydrostatic coefficient, which is the polarisation that an equal pressure on all sides gives, is 0.7 pC/N in size.", "The electrons' and the atoms' parts largely cancel, so e and the figures that follow from it are rough."]}, "run_times": {"this_property": ["r²SCAN+rVV10 finite-difference Γ-point phonons with their ground state (8 atoms, 80 k-points): 50 s on 16 vCPUs (AMD EPYC).", "r²SCAN DFPT permittivity and Born charges with their ground state (8 atoms, 80 k-points, further k-points of its own for the field's response): 51 s on 16 vCPUs (Intel Xeon).", "r²SCAN+rVV10 single point with Berry-phase polarisation, 5 runs (8 atoms, 144 k-points): 27 to 47 s each on 4 vCPUs (Intel Xeon), summing to 2.9 min.", "r²SCAN+rVV10 single point with Berry-phase polarisation, 4 runs (8 atoms, 144 k-points): 6 to 17 s each on 16 vCPUs, summing to 49 s.", "Together these used 52 vCPU-minutes."]}}